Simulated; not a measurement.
{"formula": "Cd2SnGeP4", "space_group": "I-4", "property": "vacancy", "of": {"defect": "Sn vacancy", "ends_as": "P on Sn's site beside a vacancy of P", "charge": 0}, "method": {"name": "r²SCAN supercell, relaxed in a fixed cell", "program": "dft", "known_error": "In 25 pure metals the vacancy's energy was 0.3 eV from the measured one on average and up to 1.1 eV off, and five vacancies other than O's in compounds with a gap were 0.2 to 1.1 eV too low; no alloy or metallic compound was checked, and of magnetic compounds only two oxides, whose O vacancies were 0.3 and 0.9 eV too high."}, "notes": ["It is in a supercell of 64 atoms that repeats every 11.7 Å.", "In the compound the chemical potential of Sn is at most its element's, and wherever it is lower, the vacancy costs less by as much.", "Only the neutral defect was calculated, though in a crystal with a gap a charged one may cost less.", "The values leave out spin–orbit coupling."], "caution": "Some of these results are doubtful; see the notes after them.", "values": {"formation_energy_with_its_atom_put_in_its_element_eV": 2.04, "element_as": "grey Sn (space group Fd-3m)", "change_of_net_moment_muB": 0.0}, "structure": {"cell": {"a": 5.845, "c": 11.227}, "sites": [["Cd", "2a", 0, 0, 0], ["Cd", "2c", 0, 0.5, 0.25], ["Sn", "2b", 0, 0, 0.5], ["Ge", "2d", 0, 0.5, 0.75], ["P", "8g", 0.2293, 0.2649, 0.6309]], "relaxed_in": "r²SCAN", "starting_structure": "a calculated one from the Open Quantum Materials Database"}, "ground_state": {"method": "r²SCAN", "program": "dft", "energy_above_hull_meV_per_atom": 4, "magnetic_order": "none"}, "notes_on_the_results": {"notes": ["With no atom moved, it would take 5.22 eV in a run without spin, and perhaps far less with spin.", "Relaxing moves the nearest atoms: 4 P by 0.18 to 2.41 Å inwards. One P atom moves into the empty site and leaves its own, so the defect is an antisite beside a vacancy of P. The distances that shorten by 0.4 Å or more, to under 3.6 Å, are 3 P–P from 4.12 to 2.26 Å and 1 P–P from 4.13 to 3.57 Å.", "The crystal's gap in r²SCAN is 1.01 eV, and the vacancy leaves no level deep in it, and no free electrons or holes.", "A learned potential (PET-OMat) gave DFT its first guess. It also pushed the atoms around this vacancy to look for other minima, and the lowest that it reached in that way led DFT to the form that counts. Such a search can miss a still lower one. Five further starting structures for DFT had a new bond or two between the vacancy's anions, or one anion moved into the empty site. Those gave no clearly lower form. Also relaxed: the same site from a starting structure with bonded anions, 1.41 eV higher (its largest move is P's 1.96 Å, its shortest new contact is P–P at 2.23 Å and its highest filled level lies about 0.4 eV above the valence band); the same site from a starting structure with bonded anions, 1.70 eV higher (its largest move is P's 1.76 Å and its shortest new contact is P–P at 2.22 Å); the same site from the undistorted crystal, 1.95 eV higher (its largest move is P's 0.91 Å and its shortest new contact is P–P at 2.27 Å).", "The remaining notes are on the crystal's structure and ground state.", "At its size, the gap in r²SCAN is typically 20 to 40% too narrow, by our tests, and can be under half the real one."]}, "run_times": {"this_property": ["The learned potential PET-OMat, relaxations of a supercell with a vacancy (63 atoms, 1 defect position): 38 s on 16 vCPUs (AMD EPYC).", "r²SCAN relaxation in a fixed cell, 9 runs (9 k-points): from 31 s (63 atoms, 7 steps) to 4.6 min (63 atoms, 13 steps) on 16 vCPUs, summing to 15 min.", "r²SCAN single point, 18 runs (63 atoms): from 17 s (9 k-points) to 77 s (9 k-points, spin-polarised) on 16 vCPUs (AMD EPYC), summing to 15 min.", "r²SCAN single point, 2 runs (8 atoms): 9 s (72 k-points) and 10 s (128 k-points) on 4 vCPUs.", "Together these used 8.1 vCPU-hours.", "Its runs, timed or not, include those on the perfect crystal, but not any shared ones behind its element's energy."]}}